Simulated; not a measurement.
{"formula": "Li2Ti2CoIrGe2", "space_group": "P-4m2", "property": "effective masses", "method": {"name": "r²SCAN without spin–orbit coupling or phonons, as the bare bands' conductivity masses, averaged over each edge's carriers at 300 K", "program": "The DFT code and BoltzTraP2 26.3.1"}, "notes": ["A carrier's mass is the harmonic mean over directions.", "The distance to the next band is the least at one k-point, among the states within 0.1 eV of the edge.", "Spin–orbit coupling on its heavy atoms can change the masses markedly.", "Coordinates of k are in the reciprocal axes of the conventional cell.", "The remaining notes are on the crystal's structure and ground state.", "r²SCAN puts the magnetic metals Cr, Fe and Co too low in energy beside many of their compounds, so one that has been made can seem unstable, most of all where that element is among its competing phases.", "In an intermetallic compound, boride, carbide or silicide of a transition metal, the gap in r²SCAN can be too wide as well as too narrow."], "caution": "Some of these results are doubtful; see the notes after them.", "structure": {"cell": {"a": 4.172, "c": 5.958}, "sites": [["Li", "1a", 0, 0, 0], ["Li", "1c", 0.5, 0.5, 0.5], ["Ti", "2g", 0, 0.5, 0.2393], ["Co", "1b", 0.5, 0.5, 0], ["Ir", "1d", 0, 0, 0.5], ["Ge", "2g", 0, 0.5, 0.7622]], "relaxed_in": "r²SCAN", "starting_structure": "a calculated one from the Open Quantum Materials Database"}, "values": {"electron_mass_mₑ": 4.0, "electron_masses_by_direction_mₑ": {"in the ab plane": 6.2, "along c": 2.3}, "electron_density_of_states_mass_mₑ": 7.3, "effective_density_of_conduction_states_at_300_K_per_cm3": 5e+20, "conduction_bottom_at": "near k = (0.43, 0.43, 0)", "distance_to_the_next_conduction_band_eV": 0.11, "hole_mass_mₑ": 1.7, "hole_masses_by_direction_mₑ": {"in the ab plane": 1.4, "along c": 3.2}, "hole_density_of_states_mass_mₑ": 3.0, "effective_density_of_valence_states_at_300_K_per_cm3": 1.3e+20, "valence_top_at": "R", "distance_to_the_next_valence_band_eV": 0.05}, "ground_state": {"method": "r²SCAN", "program": "dft", "energy_above_hull_meV_per_atom": 7, "magnetic_order": "none"}, "notes_on_the_results": {"on_the_method": {"known_error": "We have no test on bands as narrow as its electrons', whose masses depend strongly on the functional, and whose real carriers often hop as small polarons."}}, "run_times": {"this_property": ["r²SCAN single point with band energies, 5 runs (8 atoms, 96 k-points): from 6 s (bands at 1 k-point) to 30 s (bands at 283 k-points) on 4 vCPUs (Intel Xeon), summing to 78 s.", "r²SCAN single point with band energies, 2 runs (8 atoms, 96 k-points, bands at 320 k-points): 19 to 41 s each on 16 vCPUs (Intel Xeon).", "BoltzTraP2, band interpolation and Boltzmann transport (8 atoms, 8 bands, 561 irreducible k-points): 35 s on 4 vCPUs (AMD EPYC).", "Together these used 24 vCPU-minutes."]}}